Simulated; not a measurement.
{"formula": "Tl4InSbCl12", "space_group": "P4/mmm", "property": "Mössbauer parameters", "of": {"nucleus": "121Sb"}, "method": {"name": "r²SCAN+rVV10", "program": "dft", "known_error": "In our tests its isomer shifts missed 16 measured ones by 0.5 mm/s on average, and its quadrupole couplings missed 83 measured ones of various elements, three of them Sb's, by 10% in the median."}, "notes": ["The parameters are for atoms at rest. Velocities are for the γ ray of 37.13 keV. The coupling is eQVzz, for the ground level's tabulated quadrupole moment Q of −543 mb (Stone, IAEA, INDC(NDS)-0833, 2021).", "The isomer shift is against InSb, from the density at the nucleus by a straight line that is fitted to the measured shifts of 16 sites. In our tests that line put InSb itself at +0.47 mm/s, and not at zero. How well it ranks similar crystals hasn't been tested.", "Spin–orbit coupling is left out, which can move the gradients at and beside Tl, In and Sb. In our tests it moved some heavy elements' by next to nothing, and Bi's in Bi₂Se₃ by over half.", "The remaining notes are on the crystal's structure and ground state.", "Without spin–orbit coupling, the gap in r²SCAN+rVV10 of a halide of Tl or Pb is typically about 10% too narrow."], "structure": {"cell": {"a": 6.998, "c": 9.907}, "sites": [["Tl", "4i", 0, 0.5, 0.2191], ["In", "1a", 0, 0, 0], ["Sb", "1d", 0.5, 0.5, 0.5], ["Cl", "2g", 0, 0, 0.2524], ["Cl", "2h", 0.5, 0.5, 0.2581], ["Cl", "4j", 0.254, 0.254, 0], ["Cl", "4k", 0.259, 0.259, 0.5]], "relaxed_in": "r²SCAN+rVV10", "starting_structure": "a guess, made by putting other elements into another crystal's structure, and relaxing or resizing it with learned potentials"}, "values": {"sites": {"Sb": {"isomer_shift_mm_per_s": 4.57, "quadrupole_coupling_mm_per_s": -0.67, "Vzz_1e21_V_per_m2": 1.53, "asymmetry": 0, "Vzz_axis": "along c (towards a neighbouring Cl)"}}}, "ground_state": {"method": "r²SCAN+rVV10", "program": "dft", "energy_above_hull_meV_per_atom": 0, "magnetic_order": "none"}, "notes_on_the_results": {"notes": ["By Löwdin's projections, Sb's valence shell holds 1.27 s and 2.19 p electrons, of which the p orbital along the axis of Vzz holds 0.73 electrons, and the two across it 0.73 each on average. These counts move charge from anions to cations, so they compare only between sites with like neighbours, and to about 0.03 electron. In our tests an imbalance of under 0.2 electron followed the gradient poorly. In a few test crystals an s electron was worth about −19 mm/s of shift, and a p electron +1."]}, "run_times": {"this_property": ["r²SCAN+rVV10 single point with electric field gradients (18 atoms, 96 k-points): 45 s on 4 vCPUs (Intel Xeon).", "r²SCAN+rVV10 single point (18 atoms, 96 k-points): 65 s on 4 vCPUs (Intel Xeon).", "Together these used 7.3 vCPU-minutes."]}}